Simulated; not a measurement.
{"formula": "ScNiSb", "space_group": "F-43m", "property": "vacancy", "of": {"defect": "Sb vacancy", "ends_as": "Ni on Sb's site beside a vacancy of Ni", "charge": 0}, "method": {"name": "r²SCAN supercell, relaxed in a fixed cell", "program": "dft", "known_error": "In 25 pure metals the vacancy's energy was 0.3 eV from the measured one on average and up to 1.1 eV off, and five vacancies other than O's in compounds with a gap were 0.2 to 1.1 eV too low; no alloy or metallic compound was checked, and of magnetic compounds only two oxides, whose O vacancies were 0.3 and 0.9 eV too high."}, "notes": ["It is in a supercell of 60 atoms that repeats every 11.4 Å.", "In the compound the chemical potential of Sb is at most its element's, and wherever it is lower, the vacancy costs less by as much.", "Only the neutral defect was calculated, though in a crystal with a gap a charged one may cost less.", "The values leave out spin–orbit coupling."], "caution": "The crystal's structure or ground state is in some doubt; see the notes after the results.", "values": {"formation_energy_with_its_atom_put_in_its_element_eV": 4.66, "the_same_with_no_atom_moved_eV": 5.58, "element_as": "rhombohedral Sb (space group R-3m)", "change_of_net_moment_muB": 1.0}, "structure": {"cell": {"a": 6.077}, "sites": [["Sc", "4a", 0, 0, 0], ["Ni", "4c", 0.25, 0.25, 0.25], ["Sb", "4b", 0.5, 0.5, 0.5]], "relaxed_in": "r²SCAN", "starting_structure": "a calculated one from the Materials Project"}, "ground_state": {"method": "r²SCAN", "program": "dft", "energy_above_hull_meV_per_atom": 0, "magnetic_order": "none"}, "notes_on_the_results": {"notes": ["Relaxing moves the nearest atoms: 4 Ni by 0.04 to 2.44 Å inwards; 6 Sc by 0.06 to 0.18 Å inwards. One Ni atom moves into the empty site and leaves its own, so the defect is an antisite beside a vacancy of Ni. The distances that shorten by 0.4 Å or more, to under 3.6 Å, are 3 Ni–Sc from 5.04 to 2.86 Å and 3 Ni–Ni from 4.30 to 2.53 Å.", "The crystal's gap in r²SCAN is 0.36 eV, and the vacancy leaves 3.0 empty states in it, about 0.1 eV above the valence band (from −0.2 to 0.3 eV in this cell). Its filled levels lie in the valence band or near it, so any electrons that it frees lie that low, which doesn't rule out a deep donor. Electrons or holes crowd the band of so small a cell, and an estimate of that, 0.03 eV, has been taken off the energy.", "A learned potential (PET-OMat) gave DFT its first guess. It also pushed the atoms around this vacancy to look for other minima, and the lowest that it reached in that way led DFT to the form that counts. Such a search can miss a still lower one. Also relaxed: the same site from its first guess, 0.73 eV higher (its largest move is Ni's 0.13 Å and its highest filled level lies about 0.2 eV above the valence band).", "The remaining notes are on the crystal's structure and ground state.", "Without spin–orbit coupling, a narrow gap in r²SCAN of a compound of Sb, Te, Hg or Tl can be too wide as well as too narrow."]}, "run_times": {"this_property": ["The learned potential PET-OMat, relaxations of a supercell with a vacancy (59 atoms, 1 defect position): 41 s on 16 vCPUs (AMD EPYC).", "r²SCAN relaxation in a fixed cell, 5 runs (2×2×2 k-mesh): from 21 s (59 atoms, 4 steps) to 86 s (59 atoms, spin-polarised, 4 steps) on 16 vCPUs (AMD EPYC), summing to 3.8 min.", "r²SCAN single point, 7 runs (59 atoms, spin-polarised): from 20 s (2×2×2 k-mesh) to 4.3 min (32 k-points) on 16 vCPUs (AMD EPYC), summing to 12 min.", "r²SCAN single point, 2 runs (3 atoms): 5 s (160 k-points) and 7 s (640 k-points) on 4 vCPUs (AMD EPYC).", "Together these used 4.5 vCPU-hours.", "Its runs, timed or not, include those on the perfect crystal, but not any shared ones behind its element's energy."]}}